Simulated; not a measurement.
{"formula": "Sr2LuBiO6", "space_group": "P2_1/c", "property": "dielectric response", "method": {"name": "r²SCAN perturbation theory, at 0 K", "program": "dft", "known_error": "In our tests of r²SCAN on salts of Pb or Bi, without spin–orbit coupling, the static permittivity was typically 17% from the measured one and up to 68% (12 crystals), and no electronic permittivity under 10 was compared with a measurement."}, "notes": ["The indices and the reflectance, at normal incidence, hold well below the gap and above the vibrations, and the polarisability is by Clausius and Mossotti's relation. A single permittivity is a mean over directions, and the single index and the reflectance follow from the mean electronic permittivity. The principal indices are listed lowest first, and the birefringence is their spread.", "Tensors have x along a and y in the plane of a and b, and a Born tensor is that of the atom at its site's listed position, with a row for each direction of the field. An element's sites are numbered in the structure's order.", "The listed frequencies are harmonic, at Γ and transverse, with each degenerate set given once. Stability away from Γ wasn't calculated.", "The remaining notes are on the crystal's structure and ground state.", "The gap in r²SCAN is typically 20 to 30% too narrow, by our tests.", "With spin–orbit coupling a gap in r²SCAN is usually too narrow, so it needn't be nearer the real one than the gap without."], "structure": {"cell": {"a": 5.859, "b": 5.949, "c": 10.175, "beta": 125.07}, "sites": [["Sr", "4e", 0.26, 0.0401, 0.7501], ["Lu", "2a", 0, 0, 0], ["Bi", "2d", 0.5, 0, 0.5], ["O", "4e", 0.1695, 0.027, 0.2556], ["O", "4e", 0.2592, 0.7047, 0.045], ["O", "4e", 0.3442, 0.2144, 0.0464]], "relaxed_in": "r²SCAN", "starting_structure": "a calculated one from the Materials Project"}, "values": {"static_permittivity": 18.4, "electronic_permittivity": 4.38, "ionic_permittivity": 14.0, "refractive_index": 2.09, "principal_refractive_indices": [2.085, 2.094, 2.098], "birefringence": 0.013, "reflectance_below_the_gap": 0.125, "electronic_polarisability_Å3_per_formula_unit": 18.3, "static_permittivity_tensor": [[16.9, 0, 0], [0, 17.8, 0], [0, 0, 20.6]], "electronic_permittivity_tensor": [[4.38, 0, -0.01], [0, 4.4, 0], [-0.01, 0, 4.35]], "born_charges_e": [{"site": "Sr", "mean": 2.47, "tensor": [[2.53, -0.12, -0.07], [-0.17, 2.47, -0.01], [0.05, 0.06, 2.42]]}, {"site": "Lu", "mean": 4.31, "tensor": [[4.29, -0.34, 0.55], [0.29, 4.35, 0.06], [-0.44, 0.19, 4.29]]}, {"site": "Bi", "mean": 4.77, "tensor": [[4.74, -0.22, -0.39], [0.19, 4.8, -0.06], [0.28, -0.1, 4.78]]}, {"site": "O1", "mean": -2.34, "tensor": [[-1.95, -0.04, -0.05], [-0.14, -1.76, 0.02], [-0.03, 0, -3.31]]}, {"site": "O2", "mean": -2.34, "tensor": [[-2.57, 0.75, 0.01], [0.74, -2.62, 0.06], [0.02, 0.04, -1.83]]}, {"site": "O3", "mean": -2.33, "tensor": [[-2.51, -0.72, 0.03], [-0.76, -2.67, 0.09], [0.03, 0.11, -1.81]]}], "infrared_active_frequencies_cm-1": [79, 89, 96, 97, 110, 113, 122, 137, 140, 152, 170, 172, 177, 189, 191, 213, 226, 230, 231, 259, 288, 291, 304, 316, 343, 346, 410, 530, 532, 535, 541, 543, 550], "permittivity_that_each_adds": [0.01, 0.58, 0.28, 0.38, 0.0, 0.0, 1.55, 0.67, 0.7, 0.22, 1.2, 1.28, 0.7, 0.16, 0.1, 0.07, 0.46, 0.51, 0.0, 1.8, 0.3, 0.0, 0.91, 1.01, 0.0, 0.03, 0.04, 0.02, 0.05, 0.35, 0.34, 0.0, 0.31], "other_optical_frequencies_cm-1": [106, 112, 117, 123, 140, 145, 152, 171, 178, 225, 260, 277, 294, 324, 364, 375, 380, 410, 524, 526, 527, 639, 665, 668], "highest_polar_longitudinal_frequency_cm-1": 641}, "ground_state": {"method": "r²SCAN", "program": "dft", "energy_above_hull_meV_per_atom": 0, "magnetic_order": "none"}, "notes_on_the_results": {"notes": ["Of the 14.0 that the ions add to the mean permittivity, 1.80 comes from the vibration at 259 cm⁻¹ (kinetic energy 69% O and 28% Bi), 1.55 from that at 122 cm⁻¹ (63% Sr, 14% Bi, 13% O and 10% Lu) and 1.28 from that at 172 cm⁻¹ (59% Lu, 21% Bi and 18% O). The lowest vibration that adds 0.1 or more is at 89 cm⁻¹ (42% Bi, 40% Lu and 17% O), and adds 0.58. The polar vibrations' mean frequency, weighted by what each adds and taken over inverse squares, is 164 cm⁻¹.", "The lowest optical vibration's kinetic energy is 33% Bi, 26% Sr, 26% Lu and 15% O, and the highest one's 100% O.", "The structure's symmetry forbids piezoelectricity."]}, "run_times": {"this_property": ["r²SCAN DFPT Γ-point phonons, permittivity and Born charges with their ground state (20 atoms, 60 k-points, further k-points of its own for the field's response): 8.1 min on 4 vCPUs (Intel Xeon Platinum 8375C)."]}}